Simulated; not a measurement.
{"formula": "Ca(HSeO3)2·H2O", "space_group": "P-1", "property": "band gap", "method": {"name": "HSE06, without phonons or spin–orbit coupling, but for the values that name the coupling", "program": "dft"}, "notes": ["HSE06's band edges were sought on its k-mesh, at points where the ground state's bands lie at or near their edges, and where its own levels pointed to a narrower gap. So a place that symmetry doesn't fix is usually taken from those bands, and is only rough.", "Coordinates of k are in the reciprocal axes of the conventional cell."], "values": {"band_gap_eV": 5.85, "gap_type": "indirect", "valence_top_at": "zone-boundary point k = (0, 0.5, 0.5)", "conduction_bottom_at": "near k = (0.44, 0.07, 0.44)", "least_direct_gap_eV": 5.92, "least_direct_gap_at": "near k = (0.4, 0.16, 0.43)", "band_gap_with_spin_orbit_eV": 5.85}, "structure": {"cell": {"a": 6.736, "b": 6.946, "c": 7.387, "alpha": 71.78, "beta": 89.44, "gamma": 88.43}, "sites": [["Ca", "2i", 0.1213, 0.2724, 0.4255], ["H", "2i", 0.0139, 0.0438, 0.1546], ["H", "2i", 0.2937, 0.7116, 0.0133], ["H", "2i", 0.3266, 0.9308, 0.8831], ["H", "2i", 0.4658, 0.7404, 0.763], ["Se", "2i", 0.1364, 0.3204, 0.9001], ["Se", "2i", 0.3438, 0.7529, 0.4617], ["O", "2i", 0.0938, 0.579, 0.1493], ["O", "2i", 0.1076, 0.1573, 0.1414], ["O", "2i", 0.1442, 0.1429, 0.7859], ["O", "2i", 0.1904, 0.9155, 0.5214], ["O", "2i", 0.2079, 0.5442, 0.543], ["O", "2i", 0.3953, 0.7989, 0.9346], ["O", "2i", 0.4731, 0.2894, 0.3549]], "relaxed_in": "r²SCAN", "starting_structure": "a calculated one from the Materials Project"}, "ground_state": {"method": "r²SCAN", "program": "dft", "energy_above_hull_meV_per_atom": 0, "band_gap_eV": 4.8, "magnetic_order": "none"}, "notes_on_the_results": {"notes": ["Spin–orbit coupling doesn't change the gap in r²SCAN on this structure, and so is taken not to change HSE06's."], "on_the_method": {"known_error": "In our tests on crystals other than halides to which it gave 4 to 6 eV, HSE06 missed 14 measured band gaps by 0.4 eV on average, nearly always too narrow, and 28 edges of absorption by as much, either way."}}, "run_times": {"this_property": ["HSE06 single point with band energies (28 atoms, 3×3×3 k-mesh, bands at 9 k-points): 42 s on 16 vCPUs (AMD EPYC).", "r²SCAN+SOC single point with band energies (28 atoms, 36 k-points, with a search for the band edges over many further k-points): 25 s on 16 vCPUs (AMD EPYC).", "Together these used 18 vCPU-minutes.", "Of these, the runs added for a study of the band edges with spin–orbit coupling (methods run: r²SCAN+SOC) used 6.7 vCPU-minutes.", "A calculation may also rest on runs that weren't added for it."]}}